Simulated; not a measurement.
{"fragment": "CH4", "formula": "CH4", "covered_by": "CH3*, 6 in the cell, or 4.1 a nm²", "face": "θ-CuAl₂(001)", "about": "Part of a network of reactions for the thermal atomic layer deposition of CuAl2 on itself. The slab was cut from the crystal at rev-vdW-DF2's lattice (a = 6.044, c = 4.870 Å), and is 7.1 Å thick, with its lowest 55% of atoms held and Al outermost. In rev-vdW-DF2 it had the lowest surface energy of 29 endings of 9 low-index faces that aren't polar, each in its smallest cell, at chemical potentials midway between those of the film's equilibria with its two neighbouring solids. In rev-vdW-DF2's tests of this slab with Cl, CO and an adatom, a finer k-mesh than the energies' moved an energy of adsorption by up to 0.07 eV (5.8%), a wider cell (where the site was the same) by 0.02 eV (1.8%), and more held layers by 0.10 eV (8.0%), where the percentages are of those energies' mean size. The film is taken to be this form of the crystal, though it may grow in another, or be amorphous.", "method": "Plane-wave PAW DFT in our DFT code. rev-vdW-DF2 made the structures and vibrations, from starts that learned potentials proposed, and r²SCAN+rVV10, optB88-vdW and RPBE are single points on those structures. optB88-vdW is close kin to rev-vdW-DF2, so their agreement shows little. RPBE has no dispersion, so it binds large fragments too weakly, to the slab and to each other. A star marks what is adsorbed. Energies are electronic, with no zero-point energy unless they say so. PET-MAD ran with D3 dispersion. The slab is Al64Cu24, with its lowest 48 atoms held, in a cell of 1.46 nm² by 25 Å, with a dipole correction. Its k-mesh is 3×3 for structures and 3×3 for energies, which are extrapolated from a Gaussian smearing of 0.2 eV. Each energy had a search for lower electronic states. rev-vdW-DF2's also tested for a magnet, and the other methods have spin only where it found one. In a bond or a structure the slab's atoms are marked (s) and the layer's (l), and z is from the slab's highest atom under the layer alone. Atoms count as bonded within 1.22 times the sum of their covalent radii plus 0.1 Å, and hollows of different stacking aren't told apart. Wavenumbers are with the slab held still, so by the reduced mass the stretch of a bond to one of its atoms is too low, by up to about half where that atom is much the lighter. The layer is held still too, so the stretch of a heavy atom's bond to one of its light atoms can be several times too low. The layer's copies are spectators, and whatever the equation names is added to them. Every structure has that same count, which stay whole on the slab but are arranged anew, and its energy is taken against the layer alone, as its own search arranged it, which needn't be the lowest way. What is added can squeeze the spectators into the rest of a small cell, which can cost more than on a wide face at this coverage. Only a metal atom that is added, bare or in a complex, may bond to spectators, and not if one of its ligands is their like. Any other bond to one counts as another species, and so as another step. Whether such a layer would form, or last at a process's temperature, isn't tested here.", "the_layer_alone_in_rev-vdW-DF2": {"copies_by_their_bonds": {"C to 1 Al": 6}, "it_rebuilds_the_face": "It moves atoms of the slab by up to about 0.8 Å."}, "known_errors": ["Against 9 binding energies of H, O and small molecules on Ru, Rh and Ir, derived from measurements, the mean absolute error was 0.33 eV (29% of the mean size) in rev-vdW-DF2, 0.49 (43%) in r²SCAN+rVV10, 0.33 (29%) in optB88-vdW and 0.29 (25%) in RPBE. In rev-vdW-DF2, all of them were too strong. RPBE's error is mostly that of NH₃ and two alkanes, which it binds too weakly or not at all. In rev-vdW-DF2, 7 differences between them of over 0.2 eV (0.61 on average) were 25% off, and 100% had the right sign. So rev-vdW-DF2 missed our pass mark (0.2 eV and 25%, with differences under 50% off and 85% right in sign). Trends between faces are barely tested. No measured case had a halogen, a precursor or a large ligand, or was on Mo or a compound.", "That check is of clean faces. Among spectators only two values were checked, water's binding among O on Ru and CO's barrier to burning among O on Rh (with 0.44 of a layer, against the measured 0.5), and the mean absolute error was 0.18 eV (20% of the mean size) in rev-vdW-DF2, 0.33 (37%) in r²SCAN+rVV10, 0.18 (21%) in optB88-vdW and 0.27 (30%) in RPBE. These are too few for a pass.", "A lower arrangement may exist. A fragment that is no step's reactant has seldom had such a start.", "Of 161 random states and tops on covered faces, a search twice as long from another seed found one lower by over 0.1 eV for 29 (18%), by 1.12 eV at most, and only a higher one for 25. It found one for 1 of the 2 that had none.", "In 14 random cases with no spin in the narrower cells, VASP's r²SCAN+rVV10 gave the saddles' heights over their two ends within 0.008 eV of this program's on average (1.0% of their mean size), and 0.04 eV at worst."], "search": "The learned potential PET-MAD relaxed 56 starts, and then 32 changes to the lowest. Another learned potential relaxed the lowest again. DFT relaxed 5 of the proposed structures.", "reaction": "CH4(g) → CH4*", "its_energy_eV": {"covered": {"rev-vdW-DF2": -0.21, "r²SCAN+rVV10": -0.43, "optB88-vdW": -0.26, "RPBE": -0.02, "range": "0.41 eV, 178% of their mean size (0.22 eV without RPBE)", "signs": "too near zero to tell"}, "clean": {"rev-vdW-DF2": -0.12, "r²SCAN+rVV10": -0.12, "optB88-vdW": -0.15, "RPBE": 0.05}}, "rise_from_the_clean_face_eV": {"rev-vdW-DF2": -0.08, "r²SCAN+rVV10": -0.31, "optB88-vdW": -0.11, "RPBE": -0.07, "range": "0.24 eV, 168% of their mean size (0.23 eV without RPBE)", "signs": "agree"}, "in_rev-vdW-DF2": {"bonded": "it lies clear of the slab", "bonded_on_the_clean_face": "no bond to the slab", "bonds_to_the_slab_Å": "none, and the nearest contact is 3.37 Å", "own_bonds_Å": {"C1–H2": 1.1, "C1–H3": 1.1, "C1–H4": 1.1, "C1–H5": 1.1}, "bader_charge_e": -0.03, "bader_charges_e": {"C1": -0.01, "H2": 0.01, "H3": -0.02, "H4": 0.0, "H5": -0.01}, "work_function_eV": {"the_layer_alone": 4.43, "with_it": 4.3}, "wavenumbers_cm-1": "12 45 55 62 78 90 1280 1285 1288 1500 1501 2935 3032 3048 3055", "to_the_nearest_spectators_Å": ["H5–H(l) 2.66", "H5–H(l) 2.87", "H3–H(l) 3.00"], "structure_Å": "C1 0.00 0.00 3.06; H2 0.43 -0.06 4.07; H3 0.51 -0.72 2.40; H4 -1.07 -0.23 3.10; H5 0.14 1.02 2.67; H(l) 2.74 1.42 2.32; H(l) -2.17 2.70 2.40; H(l) 2.62 -2.85 2.37"}, "notes_on_the_results": {"doubts": ["CH4*, with the layer, moves an atom of the slab by about 0.85 Å, so it doesn't simply lie on the face as that was cut."]}, "run_times": ["a search for a fragment's layers with the learned potential PET-MAD (168 atoms): 4,429 s on 16 vCPUs (AMD EPYC).", "anneals by molecular dynamics, and relaxations with a learned potential, and not DFT (112 atoms): 101 s on one shared H100.", "relaxations with a learned potential, and not DFT, 2 runs (112 to 117 atoms): 1 s each on one shared H100.", "rev-vdW-DF2 relaxation of a slab in our DFT code, 10 runs (112 to 117 atoms): 92 to 446 s each on 16 vCPUs (AMD EPYC, Intel Xeon).", "rev-vdW-DF2 single point on a slab in our DFT code, with a search for lower electronic states, 4 runs (112 to 117 atoms): 100 to 377 s each on 16 vCPUs (AMD EPYC, Intel Xeon).", "a search for a fragment's poses with the learned potential PET-MAD (93 atoms): 103 s on 16 vCPUs (AMD EPYC).", "a search for a fragment's poses among spectators with the learned potential PET-MAD (117 atoms): 378 s on 16 vCPUs (AMD EPYC).", "r²SCAN+rVV10 single point on a slab in our DFT code, with a search for lower electronic states, 2 runs (112 to 117 atoms): 418 to 497 s each on 16 vCPUs (Intel Xeon).", "optB88-vdW single point on a slab in our DFT code, with a search for lower electronic states, 2 runs (112 to 117 atoms): 50 to 111 s each on 16 vCPUs (AMD EPYC, Intel Xeon).", "RPBE single point on a slab in our DFT code, with a search for lower electronic states, 2 runs (112 to 117 atoms): 51 to 71 s each on 16 vCPUs (AMD EPYC, Intel Xeon).", "rev-vdW-DF2 force constants of an adsorbate by finite differences in our DFT code (117 atoms): 1,681 s on 16 vCPUs (Intel Xeon)."]}